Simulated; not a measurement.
{"film": "amorphous In–Ga–Zn oxide (In:Ga:Zn = 1:1:4)", "defect": "one added H", "method": "Plane-wave PAW DFT in VASP 6.6.1, with the potentials In_d, Ga_d_GW, Zn, O and H, at 450 eV, in a periodic amorphous cell of about 72 metal atoms, made self-consistent at the one k-point (¼, ¼, ¼). Each run begins with a rough one in PBEsol, which in a charged cell gives a BRMIX warning, as it starts from neutral atoms. Every run is a single point at a structure that r²SCAN relaxed in our DFT code, in a cell that a learned potential had quenched. A defect's structure is a minimum from a search about one site. It needn't be the lowest there, nor its charge the stable one. The cell has one defect for about 100 O, and a uniform background cancels any charge. Its O are matched to the perfect film's by the least movement, which also names any vacant site, and a distance from the defect is from the nearest of that site and its H. The O K edge is the absorption of X-rays by one O's 1s electron, in the dipole approximation, as the mean of three polarisations. The cell is made self-consistent, without spin, with a whole 1s electron or half of one taken from that O and from the cell, in the meta-GGA r²SCAN or LAK. With that density held, the empty levels are found at four special k-points. A line's energy is its level, plus the cost in total energy of the whole hole in the same functional, plus one constant for each method, which puts crystalline ZnO's highest peak at 537.6 eV, the median of seven published spectra, which span 1.1 eV. Lines are Gaussians, 1 eV wide at half height, and there are no vibrations or excitations of a second electron. Everything is for 528 to 548 eV. The edge is where the cross-section first reaches 0.25 Mb, the mean energy is weighted by it, and a peak is a maximum that stands out by 3% of the highest. An initial-state shift is the depth of r²SCAN's 1s level with no hole, less the mean in the perfect cell. For that, the levels of the half of the atoms that lie furthest from the defect are aligned with the perfect cell's. The O is the hydroxyl's, or at a vacancy the one within 4 Å whose level the vacancy changes most, up or down. It's compared with the O at the same site of the perfect film. A film's spectrum would be the mean over all its O. The initial-state shifts aren't corrected for the charged defect's periodic images or background. In, Ga and Zn count as bonded to O within 2.65, 2.35 and 2.5 Å, and to H within 2.45, 2.2 and 2.25, and H to O within 1.3.", "film's_making": "The film is modelled by 6 cubic, periodic and stoichiometric cells of 156 atoms, with no surface and no hydrogen of their own. A learned potential cooled each from a melt, at 10 K/ps from 1,900 to 700 K, at no pressure. 2 more of this film's cells were dropped for beginning to crystallise. r²SCAN relaxed the cells to zero pressure, though a cube keeps a shear stress of about 1 GPa, and aged them: it put a vacancy (neutral, and +2) or a proton at each O, or a hydride beside each metal atom, relaxed, undid that and relaxed again, and kept any form that was over 0.04 eV lower with no O–O or metal–metal bond. A wider search can still find lower ones. A sputtered or ALD film isn't made so, and its structure may differ.", "known_errors": "At three sites in r²SCAN with a whole hole, a 3×3×3 mesh in place of the four k-points changed the cross-section by 1% on average, and moved the edge and peaks by at most 0.1 eV, though a faint peak can come or go. No larger cell was tried, and no second code has repeated a spectrum.", "lab_check": "Six measured peaks of crystalline β-Ga₂O₃, In₂O₃ and Mg(OH)₂ were compared with our nearest ones. On the scale that we had fixed beforehand, from the highest peaks of ZnO and MgO, r²SCAN's with a whole hole were 1.0 eV off on average, or 30% of the peaks' spacing, which misses our bar of 15%. That matched different peaks of MgO, so after seeing the spectra we set the scale here on ZnO alone. On it the miss is 0.5 eV (15%) with a whole hole in either functional, which is no fresh test. Half a hole does as well on the oxides, but gives no separate first peak in the hydroxide. The heights weren't checked, and we found no measured spectrum of a film like these or of a defect.", "series": "O K edges: added H atoms in amorphous In–Ga–Zn oxide (In:Ga:Zn = 1:1:4)", "cell": {"name": "cell 6, site 94", "atoms_with_no_defect": "In12 Ga12 Zn48 O84", "side_Å": 12.51, "film's_density_g/cm³": 5.7}, "charge": "+1", "hydrogen_is": "a hydroxyl", "atoms_within_4_Å_of_the_defect_or_described_below,_by_their_numbers_in_this_cell,_xyz_in_Å": "H 156: 0.00 0.00 0.00; O 94: 0.74 -0.02 -0.65; O 138: -1.04 -0.82 1.15; Zn 57: -0.36 -2.30 -0.03; O 154: -0.54 2.24 0.56; Ga 19: 0.41 0.94 -2.21; Zn 58: 1.06 1.69 1.57; Ga 17: 2.45 -0.78 -0.12; O 146: -1.42 1.02 -2.16; O 149: 2.62 1.18 0.56; O 96: -1.00 -2.05 -1.89; O 142: 1.61 -2.56 -0.29; Zn 36: -0.54 -0.26 3.01; Zn 50: -2.43 -0.72 -1.80; Ga 18: -2.25 2.11 1.09; Ga 22: -2.88 -0.92 1.31; O 104: 1.23 0.52 3.15; O 97: 1.11 -0.19 -3.47; O 120: 3.14 -1.36 1.55; O 119: 1.49 2.40 -2.51; Zn 37: 2.56 2.67 -0.86; O 123: -3.47 0.81 1.48; O 131: -3.71 -1.17 -0.32; Zn 65: 0.11 -1.89 -3.50", "about_this_form": ["The film doesn't go back once this defect is undone, so its changes include a lasting rearrangement."], "O": "atom 94", "is": "a hydroxyl's O", "neighbours_(and_how_many_O_each_metal_has)": "Ga at 1.87 Å (4 O), Ga at 1.94 Å (5 O); H at 0.990 Å", "from_the_defect_Å": 0.99, "in_the_perfect_film": "Ga at 1.84 Å (4 O), Ga at 1.88 Å (5 O), Zn at 2.02 Å (5 O), Zn at 2.25 Å (5 O)", "moved_from_there_Å": 0.12, "initial-state_shift_in_r²SCAN_eV": 0.9, "of_which_the_change_from_the_perfect_film_eV": 0.96, "absorption_in_the_perfect_film": {"cross-section_in_Mb_at_every_0.5_eV_from_528_eV": {"r²SCAN, whole hole": "0.00 0.00 0.00 0.00 0.00 0.01 0.02 0.07 0.15 0.26 0.42 0.60 0.78 0.90 0.95 0.94 0.86 0.77 0.73 0.75 0.75 0.76 0.79 0.80 0.80 0.77 0.68 0.62 0.56 0.51 0.44 0.38 0.36 0.34 0.32 0.33 0.36 0.36 0.36 0.36 0.34", "r²SCAN, half a hole": "0.00 0.00 0.00 0.00 0.00 0.02 0.05 0.10 0.17 0.26 0.37 0.51 0.66 0.79 0.90 0.96 0.91 0.84 0.85 0.87 0.88 0.87 0.91 0.98 1.01 0.93 0.88 0.84 0.77 0.66 0.55 0.50 0.44 0.41 0.40 0.43 0.43 0.43 0.43 0.40 0.37", "LAK, whole hole": "0.00 0.00 0.00 0.00 0.00 0.01 0.03 0.08 0.16 0.26 0.41 0.58 0.76 0.89 0.95 0.90 0.80 0.72 0.70 0.73 0.74 0.74 0.76 0.77 0.77 0.73 0.65 0.59 0.54 0.49 0.42 0.37 0.35 0.32 0.32 0.34 0.36 0.35 0.35 0.35 0.33"}, "peaks_in_eV_(and_Mb)": {"r²SCAN, whole hole": "535.1 (0.95), 539.5 (0.80)", "r²SCAN, half a hole": "535.5 (0.96), 539.9 (1.01), 546.6 (0.43)", "LAK, whole hole": "535.0 (0.95), 539.3 (0.77)"}, "edge_eV": {"r²SCAN, whole hole": 532.45, "r²SCAN, half a hole": 532.42, "LAK, whole hole": 532.44}, "mean_energy_eV": {"r²SCAN, whole hole": 539.01, "r²SCAN, half a hole": 539.37, "LAK, whole hole": 539.0}}, "absorption_with_the_defect": {"cross-section_in_Mb_at_every_0.5_eV_from_528_eV": {"r²SCAN, whole hole": "0.00 0.00 0.00 0.00 0.00 0.00 0.00 0.00 0.00 0.01 0.04 0.10 0.21 0.38 0.55 0.69 0.79 0.91 1.00 0.98 0.99 1.12 1.26 1.29 1.21 1.07 0.90 0.78 0.70 0.58 0.51 0.45 0.39 0.36 0.33 0.32 0.32 0.30 0.30 0.34 0.37", "r²SCAN, half a hole": "0.00 0.00 0.00 0.00 0.00 0.00 0.00 0.00 0.01 0.03 0.07 0.13 0.21 0.31 0.41 0.49 0.59 0.73 0.82 0.76 0.68 0.74 0.91 1.11 1.35 1.52 1.48 1.37 1.15 0.94 0.80 0.67 0.56 0.48 0.44 0.41 0.38 0.36 0.40 0.44 0.44", "LAK, whole hole": "0.00 0.00 0.00 0.00 0.00 0.00 0.00 0.00 0.00 0.01 0.03 0.09 0.19 0.34 0.50 0.65 0.78 0.96 1.04 0.98 0.98 1.06 1.19 1.25 1.19 1.05 0.89 0.76 0.69 0.58 0.50 0.46 0.40 0.36 0.34 0.32 0.31 0.30 0.30 0.33 0.37"}, "peaks_in_eV_(and_Mb)": {"r²SCAN, whole hole": "539.3 (1.29)", "r²SCAN, half a hole": "537.0 (0.82), 540.6 (1.53)", "LAK, whole hole": "536.9 (1.04), 539.5 (1.25)"}, "edge_eV": {"r²SCAN, whole hole": 534.12, "r²SCAN, half a hole": 534.19, "LAK, whole hole": 534.22}, "mean_energy_eV": {"r²SCAN, whole hole": 539.88, "r²SCAN, half a hole": 540.62, "LAK, whole hole": 539.92}}, "change_from_the_perfect_film_eV": {"edge": {"r²SCAN, whole hole": 1.67, "r²SCAN, half a hole": 1.77, "LAK, whole hole": 1.77}, "mean energy": {"r²SCAN, whole hole": 0.87, "r²SCAN, half a hole": 1.25, "LAK, whole hole": 0.92}}, "run_times": ["r²SCAN ground state, with core levels and field gradients, in VASP, 2 runs (156 to 157 atoms): 647 to 728 s each on 16 vCPUs (AMD EPYC, Intel Xeon).", "r²SCAN single point with a core hole, and its absorption at that density, in VASP, 2 runs (156 to 157 atoms): 1,166 to 2,296 s each on 16 vCPUs (AMD EPYC, Intel Xeon).", "r²SCAN single point with half a core hole, and its absorption at that density, in VASP, 2 runs (156 to 157 atoms): 2,215 to 3,380 s each on 16 vCPUs (AMD EPYC, Intel Xeon).", "LAK single point with a core hole, and its absorption at that density, in VASP, 2 runs (156 to 157 atoms): 2,180 to 2,191 s each on 16 vCPUs (AMD EPYC).", "LAK ground state, with core levels and field gradients, in VASP, 2 runs (156 to 157 atoms): 534 to 781 s each on 16 vCPUs (AMD EPYC, Intel Xeon)."]}